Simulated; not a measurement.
{"material": "amorphous SiO₂/largely crystalline HfO₂ with an oxide layer of 75% Ho and 25% Gd", "family": "dipole layers between amorphous silica and largely crystalline hafnia", "design": {"dopant": "Ho", "codopant": "Gd", "share": 25}, "added_cations_1e14_per_cm2": {"Gd": 1.81, "Ho": 5.44}, "method": "Learned potentials made this structure. NEP89 quenched the two films, and PET-MAD relaxed them, and then, with every mass set to 25 u, melted the middle of the stack at 5000 K, held it at 3200 K for 4.5 ps, cooled it to 1400 K in 9 ps and then to 100 K, and relaxed it. r²SCAN in VASP at 420 eV (PAW, Γ point, dipole correction) then relaxed it for up to 12 steps, towards 0.12 eV/Å. Atoms tagged 0 stayed where the potentials put them, and those tagged 2 moved as one body. A threshold shift is the vacuum step of a blank, which is the same stack with a layer of HfO₂, less this stack's. The learned potential is poor for open 4f shells, so it melted Y in place of Gd, and only the DFT relaxation tells the two apart. There Gd is trivalent, with its 4f electrons held in the core, so their levels are left out of the gap. The learned potential is poor for open 4f shells, so it melted Y in place of Ho, and only the DFT relaxation tells the two apart. There Ho is trivalent, with its 4f electrons held in the core, so their levels are left out of the gap. Our DFT code has no PAW file of Eu, Gd or Yb with 4f in the core, so VASP calculated these cells. The undoped ones are our DFT code's.", "check_against_measurements": "This method missed its check: for six elements, differences between mean shifts were 0.32 V off, where 0.25 was allowed and predicting no change gives 0.44. That supports a large change's direction, and not its size. The other quantities are unchecked. Measured with Gd alone, in other stacks: about −0.35 V from a cap of unknown dose, though +0.11 V without the gate's silicon overlayer (Caraveo-Frescas et al., Applied Physics Letters, 2012). No measured shift was compared for Ho.", "limits": "There is no silicon channel, gate metal or fixed charge, and the layer was put at the interface by hand. The potentials have no explicit long-range electrostatics. PET-MAD's energies favour large dipoles more than r²SCAN's do, so it probably exaggerates differences between layers. The slab's free faces can set its gap. The melt's height is fixed by an assumed volume for each oxide, which the added thickness mostly repeats.", "note": "This is one small glass. Its step scatters from glass to glass by 0.6 to 1.2 V, depending on the layer, so only the mean of many is a prediction. A state's shares are of its weight inside VASP's PAW spheres, and another division would give other shares.", "caution": "Some of these results are doubtful; see the notes after them.", "zero_of_the_shifts": "The blank only adds HfO₂ to HfO₂, which should shift nothing, yet its vacuum step lies 0.26 ± 0.05 V from that of the stack with no layer, for an unknown cause. So the zero of these shifts is unsure by about that much, and those from the blank were mostly more negative than the measured ones. This layer's mean shift is negative from the blank and positive from the stack with no layer, so the calculation doesn't show which way it moves a threshold.", "threshold_shift_of_all_cells_V": {"mean": -0.245, "standard_error": 0.076, "cells": 127, "mean_from_the_stack_with_no_layer": 0.015}, "r2SCAN": {"vacuum_step_hafnia_less_silica_eV": -2.15, "slab_gap_eV": 3.545, "highest_filled_state_shares": {"Si": 0.01, "O": 0.99, "Hf": 0.0, "Ho": 0.0, "Gd": 0.0}, "lowest_empty_state_shares": {"Si": 0.0, "O": 0.14, "Hf": 0.85, "Ho": 0.0, "Gd": 0.0}, "threshold_shift_V": 0.545, "largest_force_left_eV_per_angstrom": 0.221, "dopants": {"Gd": {"effective_coordination_number": 4.81, "oxygen_bond_angstrom": 2.279, "share_of_its_oxygens_on_Si": 0.5, "share_of_its_oxygens_on_Hf": 0.6}, "Ho": {"effective_coordination_number": 4.74, "oxygen_bond_angstrom": 2.221, "share_of_its_oxygens_on_Si": 0.46, "share_of_its_oxygens_on_Hf": 0.54}}, "Si_O_Si_bridges": 38, "oxygens_on_one_Si": 19, "O_O_bonds": 0}, "structure_from_the_learned_potentials": {"cell_angstrom": [10.5, 10.5, 30.0], "elements": "Si Si O O Si O O Si O Si Si Si O O O O Si Si O O O O Si O O O O O Si O Si O O O O O Si O Si O Si O O O O O O O O O Si O Si Si Si Si O Si O O O O O Si Si O O O O O O Si O Hf O Hf O O O O O O O O O Hf O Hf Hf O O O O O O Hf Hf O Hf Hf O O O O O O Hf Hf O Hf Hf Hf O O Hf O Hf O O Hf O Hf O O Hf Hf O Hf O O O O O O Hf O O O O Hf O Hf O O O O Ho O O O O O Gd O Ho Ho O O O Gd Ho Ho O Ho", "tags": "01100001000110100010110101011010010101101011100000010111000111101101010122212111112121121221121211112112222111212221222222221211222111221122111111111111111111111111", "positions_angstrom": [[4.136, 7.156, 6.685], [10.204, 8.753, 17.585], [0.298, 1.37, 15.13], [8.192, 3.64, 9.003], [0.783, 10.255, 6.337], [3.46, 0.611, 9.369], [5.888, 6.121, 8.904], [3.052, 8.172, 15.479], [10.328, 5.417, 8.282], [1.398, 2.364, 6.83], [1.23, 7.497, 6.256], [3.954, 6.526, 11.894], [0.127, 9.961, 16.59], [1.045, 3.868, 6.406], [3.279, 1.126, 11.984], [9.166, 0.664, 9.202], [3.33, 0.616, 7.762], [4.938, 7.411, 9.3], [3.86, 5.038, 11.22], [4.761, 0.127, 7.222], [6.691, 0.593, 13.01], [8.346, 5.679, 17.902], [5.347, 4.935, 7.882], [2.479, 3.022, 10.247], [4.253, 4.158, 8.791], [5.323, 5.985, 18.422], [7.31, 9.97, 7.438], [10.001, 7.251, 10.346], [9.746, 0.168, 15.323], [4.71, 5.647, 6.566], [8.554, 3.588, 10.584], [0.608, 2.029, 8.212], [0.932, 1.259, 5.702], [1.112, 0.805, 10.458], [3.703, 7.352, 8.244], [2.223, 4.919, 13.68], [5.804, 9.42, 7.506], [1.848, 5.664, 9.624], [9.377, 6.514, 11.747], [8.168, 1.87, 7.056], [10.458, 1.562, 9.637], [9.794, 10.191, 6.933], [7.387, 3.18, 16.485], [7.395, 2.781, 11.416], [2.45, 7.106, 12.147], [0.265, 6.257, 5.813], [1.03, 7.616, 7.886], [5.348, 8.243, 6.438], [2.071, 10.156, 7.355], [5.714, 8.797, 9.01], [7.937, 3.423, 7.43], [9.94, 2.739, 10.639], [8.584, 0.428, 7.68], [2.644, 1.412, 10.556], [3.007, 4.534, 9.888], [1.636, 6.415, 13.347], [6.418, 3.913, 7.253], [10.377, 4.962, 6.72], [2.784, 7.264, 5.828], [4.626, 7.543, 10.852], [8.266, 7.477, 12.332], [8.836, 5.051, 11.245], [8.053, 2.839, 13.904], [0.256, 6.779, 9.05], [6.928, 2.21, 12.878], [8.306, 0.444, 15.968], [2.973, 2.084, 7.132], [9.574, 9.718, 14.064], [0.846, 8.879, 5.486], [0.08, 6.284, 12.861], [8.918, 4.305, 6.475], [7.891, 3.905, 15.139], [3.539, 0.298, 24.45], [10.158, 7.296, 22.987], [6.025, 2.047, 22.686], [5.891, 5.572, 20.257], [6.022, 5.546, 22.694], [4.978, 7.317, 20.878], [1.419, 2.043, 18.022], [4.905, 3.776, 20.854], [2.265, 3.57, 20.084], [2.021, 7.337, 21.012], [0.773, 9.044, 22.694], [6.638, 1.122, 18.343], [0.771, 5.547, 22.7], [3.794, 7.522, 18.173], [4.606, 4.004, 16.401], [2.246, 2.047, 24.078], [5.682, 2.336, 16.996], [8.787, 3.795, 24.455], [8.748, 2.052, 22.491], [1.918, 7.304, 14.696], [1.299, 4.519, 16.376], [3.501, 2.054, 22.494], [2.152, 0.811, 20.44], [10.158, 3.796, 22.984], [10.137, 5.517, 16.97], [2.534, 8.681, 16.977], [5.545, 9.146, 20.196], [3.739, 2.101, 20.363], [6.023, 9.045, 22.691], [8.676, 9.022, 18.161], [7.408, 4.193, 20.193], [3.499, 9.044, 22.498], [3.536, 3.796, 24.453], [8.745, 5.545, 22.498], [2.244, 5.545, 24.083], [0.587, 2.119, 19.847], [5.486, 0.648, 15.99], [1.795, 9.231, 20.589], [2.244, 9.045, 24.082], [9.006, 8.905, 20.273], [8.787, 0.299, 24.445], [8.786, 7.296, 24.457], [7.493, 9.045, 24.079], [2.886, 2.136, 15.084], [10.161, 0.297, 22.978], [6.346, 3.795, 24.504], [3.496, 5.545, 22.497], [7.495, 2.047, 24.075], [3.536, 7.295, 24.452], [4.911, 0.297, 22.98], [6.348, 0.298, 24.504], [1.096, 3.795, 24.51], [8.913, 5.496, 19.998], [7.493, 5.545, 24.082], [5.717, 8.674, 18.23], [1.54, 5.523, 20.474], [1.098, 0.297, 24.505], [1.096, 7.298, 24.514], [6.345, 7.297, 24.507], [7.362, 9.999, 20.397], [10.268, 10.442, 20.855], [3.362, 9.587, 14.764], [4.908, 3.796, 22.979], [8.747, 9.042, 22.496], [10.341, 4.01, 20.889], [7.484, 6.969, 20.208], [0.773, 2.048, 22.691], [4.908, 7.294, 22.981], [9.959, 7.155, 20.872], [6.923, 10.004, 17.02], [7.01, 8.444, 15.665], [9.266, 1.982, 19.302], [6.839, 5.136, 14.908], [4.759, 6.437, 13.268], [7.482, 1.863, 20.286], [3.495, 9.077, 19.492], [2.738, 5.96, 18.816], [5.492, 2.808, 13.405], [4.246, 7.168, 16.111], [10.316, 7.423, 16.713], [6.559, 6.497, 16.627], [4.959, 0.487, 20.858], [4.521, 4.571, 14.26], [4.297, 0.87, 13.791], [0.218, 5.414, 18.908], [0.513, 8.825, 19.002], [9.424, 4.459, 15.336], [0.971, 3.361, 14.602], [2.092, 0.602, 16.457], [7.646, 9.07, 13.599], [4.196, 2.265, 18.432], [2.835, 3.948, 17.748]]}, "structure_after_r2SCAN": {"cell_angstrom": [10.5, 10.5, 30.0], "elements": "Si Si O O Si O O Si O Si Si Si O O O O Si Si O O O O Si O O O O O Si O Si O O O O O Si O Si O Si O O O O O O O O O Si O Si Si Si Si O Si O O O O O Si Si O O O O O O Si O Hf O Hf O O O O O O O O O Hf O Hf Hf O O O O O O Hf Hf O Hf Hf O O O O O O Hf Hf O Hf Hf Hf O O Hf O Hf O O Hf O Hf O O Hf Hf O Hf O O O O O O Hf O O O O Hf O Hf O O O O Ho O O O O O Gd O Ho Ho O O O Gd Ho Ho O Ho", "tags": "01100001000110100010110101011010010101101011100000010111000111101101010122212111112121121221121211112112222111212221222222221211222111221122111111111111111111111111", "positions_angstrom": [[4.136, 7.156, 6.685], [9.934, 8.76, 17.358], [0.088, 1.376, 14.956], [8.192, 3.64, 9.003], [0.783, 10.255, 6.337], [3.46, 0.611, 9.369], [5.888, 6.121, 8.904], [2.771, 8.214, 15.377], [10.328, 5.417, 8.282], [1.398, 2.364, 6.83], [1.23, 7.497, 6.256], [3.852, 6.56, 11.868], [-0.114, 9.963, 16.378], [1.045, 3.868, 6.406], [3.198, 1.166, 11.948], [9.166, 0.664, 9.202], [3.33, 0.616, 7.762], [4.938, 7.411, 9.3], [3.805, 5.049, 11.227], [4.761, 0.127, 7.222], [6.476, 0.52, 12.863], [8.068, 5.681, 17.668], [5.347, 4.935, 7.882], [2.439, 3.032, 10.191], [4.253, 4.158, 8.791], [5.035, 5.981, 18.196], [7.31, 9.97, 7.438], [9.933, 7.213, 10.316], [9.496, 0.203, 15.139], [4.71, 5.647, 6.566], [8.48, 3.545, 10.578], [0.608, 2.029, 8.212], [0.932, 1.259, 5.702], [1.085, 0.803, 10.439], [3.703, 7.352, 8.244], [2.107, 4.943, 13.557], [5.804, 9.42, 7.506], [1.835, 5.683, 9.614], [9.244, 6.484, 11.677], [8.168, 1.87, 7.056], [10.439, 1.575, 9.632], [9.794, 10.191, 6.933], [7.109, 3.174, 16.325], [7.286, 2.705, 11.312], [2.336, 7.139, 12.052], [0.265, 6.257, 5.813], [1.03, 7.616, 7.886], [5.348, 8.243, 6.438], [2.071, 10.156, 7.355], [5.714, 8.797, 9.01], [7.937, 3.423, 7.43], [9.894, 2.731, 10.653], [8.584, 0.428, 7.68], [2.607, 1.425, 10.511], [2.986, 4.541, 9.863], [1.496, 6.43, 13.232], [6.418, 3.913, 7.253], [10.377, 4.962, 6.72], [2.784, 7.264, 5.828], [4.596, 7.544, 10.844], [8.124, 7.44, 12.24], [8.705, 5.004, 11.246], [7.882, 2.718, 13.793], [0.256, 6.779, 9.05], [6.755, 2.126, 12.749], [8.08, 0.467, 15.844], [2.973, 2.084, 7.132], [9.295, 9.772, 13.868], [0.846, 8.879, 5.486], [-0.053, 6.229, 12.775], [8.918, 4.305, 6.475], [7.66, 3.84, 14.966], [3.177, 0.298, 24.163], [9.796, 7.296, 22.7], [5.663, 2.047, 22.399], [5.58, 5.562, 20.014], [5.66, 5.546, 22.407], [4.656, 7.313, 20.608], [1.098, 2.087, 17.796], [4.573, 3.764, 20.582], [1.944, 3.554, 19.848], [1.686, 7.331, 20.76], [0.411, 9.044, 22.407], [6.323, 1.145, 18.139], [0.409, 5.547, 22.413], [3.528, 7.514, 18.016], [4.378, 4.056, 16.188], [1.884, 2.047, 23.791], [5.395, 2.343, 16.801], [8.425, 3.795, 24.168], [8.386, 2.052, 22.204], [1.668, 7.344, 14.567], [1.04, 4.572, 16.173], [3.139, 2.053, 22.207], [1.823, 0.803, 20.168], [9.796, 3.796, 22.696], [9.863, 5.533, 16.756], [2.22, 8.668, 16.871], [5.242, 9.163, 19.968], [3.401, 2.091, 20.082], [5.661, 9.045, 22.404], [8.392, 9.034, 17.92], [7.093, 4.195, 19.93], [3.137, 9.044, 22.211], [3.174, 3.796, 24.166], [8.383, 5.545, 22.211], [1.882, 5.545, 23.796], [0.26, 2.127, 19.601], [5.273, 0.663, 15.795], [1.5, 9.221, 20.35], [1.882, 9.045, 23.795], [8.69, 8.924, 20.016], [8.425, 0.299, 24.158], [8.424, 7.296, 24.17], [7.131, 9.044, 23.792], [2.687, 2.147, 14.976], [9.799, 0.296, 22.691], [5.984, 3.795, 24.217], [3.134, 5.545, 22.21], [7.133, 2.047, 23.788], [3.174, 7.295, 24.164], [4.549, 0.297, 22.693], [5.986, 0.298, 24.217], [0.734, 3.794, 24.223], [8.587, 5.504, 19.721], [7.131, 5.545, 23.794], [5.43, 8.695, 18.027], [1.241, 5.512, 20.221], [0.736, 0.297, 24.218], [0.734, 7.298, 24.227], [5.983, 7.297, 24.22], [7.051, 10.013, 20.123], [9.913, 10.474, 20.605], [3.074, 9.641, 14.688], [4.546, 3.796, 22.692], [8.385, 9.042, 22.209], [10.006, 4.009, 20.623], [7.16, 6.946, 19.961], [0.411, 2.048, 22.404], [4.546, 7.294, 22.694], [9.614, 7.174, 20.616], [6.672, 10.008, 16.823], [6.74, 8.491, 15.458], [8.955, 2.002, 19.02], [6.61, 5.05, 14.646], [4.596, 6.486, 13.276], [7.191, 1.894, 20.008], [3.202, 9.08, 19.3], [2.472, 5.922, 18.62], [5.331, 2.751, 13.273], [3.972, 7.224, 15.987], [10.003, 7.431, 16.48], [6.243, 6.474, 16.345], [4.621, 0.492, 20.604], [4.349, 4.507, 14.034], [4.119, 0.835, 13.741], [-0.075, 5.449, 18.676], [0.199, 8.831, 18.796], [9.171, 4.44, 15.162], [0.724, 3.386, 14.394], [1.814, 0.647, 16.287], [7.416, 9.04, 13.408], [3.839, 2.227, 18.153], [2.577, 3.976, 17.491]]}, "notes_on_the_results": {"known_limit": "Where our DFT code holds a lanthanide's 4f shell in the core, it uses pslibrary's PAW files with an added f projector. That projector was set by agreement with VASP, so a repeat in VASP isn't wholly independent. "}, "run_times": ["melt and quench of 2 cells with the learned potential PET-MAD, 64 runs (164 atoms): 2,476 to 5,236 s each on 4 vCPUs (AMD EPYC, Intel Xeon).", "r²SCAN relaxation in VASP, 128 runs (164 atoms): 1,748 to 6,874 s each on 16 vCPUs (AMD EPYC, Intel Xeon).", "HSE06 single point in VASP, 4 runs (164 atoms): 1,313 to 2,103 s each on 16 vCPUs (AMD EPYC, Intel Xeon)."]}